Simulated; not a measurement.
{"formula": "TaRhPtCu", "space_group": "I-4m2", "property": "plasma frequency and Fermi velocity", "method": {"name": "r²SCAN", "program": "The DFT code and BoltzTraP2 26.3.1", "known_error": "In our tests on 28 metals, its plasma frequencies missed the measured ones by 13% in the median and were mostly too high, most of all in the magnets Fe and FeSn, at 1.7 and 2.6 times the measured."}, "notes": ["BoltzTraP2 interpolated the bands from 301 irreducible k-points. The sums over the Fermi surface are at 300 K, without spin–orbit coupling. The plasma frequency is Drude's, unscreened. All electrons are taken to have one mean free path λ, which isn't calculated. Correlations that make electrons heavier are left out."], "structure": {"cell": {"a": 3.941, "c": 7.43}, "sites": [["Ta", "2a", 0, 0, 0], ["Rh", "2c", 0, 0.5, 0.25], ["Pt", "2d", 0, 0.5, 0.75], ["Cu", "2b", 0, 0, 0.5]], "relaxed_in": "r²SCAN", "starting_structure": "a calculated one from the Alexandria database"}, "values": {"plasma_frequency_eV": 5.32, "rms_fermi_velocity_1e5_m_per_s": 6.47, "resistivity_times_mean_free_path_1e-16_ohm_m2": 11.6, "lowest_plasma_frequency_eV": 4.49, "highest_plasma_frequency_eV": 6.69, "resistivity_times_mean_free_path_along_best_axis_1e-16_ohm_m2": 7.33, "resistivity_times_mean_free_path_along_worst_axis_1e-16_ohm_m2": 16.3}, "ground_state": {"method": "r²SCAN", "program": "dft", "energy_above_hull_meV_per_atom": 0, "magnetic_order": "none"}, "notes_on_the_results": {"notes": ["The plasma frequency is 4.49 eV in the ab plane and 6.69 along c, with a root mean square of 5.32. On their own k-mesh, these sums have 0.37 states per eV and atom at the Fermi level.", "The resistivity times λ is 16.3 × 10⁻¹⁶ Ω m² in the ab plane and 7.33 along c, with a harmonic mean of 11.6."]}, "run_times": {"this_property": ["r²SCAN single point with band energies, 3 runs (4 atoms, 800 k-points): from 14 s (bands at 163 k-points) to 19 s (bands at 301 k-points) on 4 vCPUs (AMD EPYC), summing to 51 s.", "BoltzTraP2, band interpolation and Boltzmann transport, 2 runs (4 atoms, 3 bands): 7 s (163 irreducible k-points) and 7 s (301 irreducible k-points) on 4 vCPUs (AMD EPYC).", "Together these used 4.3 vCPU-minutes."]}}